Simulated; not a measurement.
{"material": "HfO2 with Ti on 12.5% of the cation sites, as a (001) film at -2% biaxial strain", "series": ["HfO2 with n Ti on cation sites, in a cell of 32 formula units, as a (001) film at -2% strain: the number n changes", "Fluorite oxides with 4 Ti on cation sites, in a cell of 32 formula units, as a (001) film at -2% strain: the host changes", "HfO2 with 4 X on cation sites, in a cell of 32 formula units, as a (001) film at -2% strain: the element X changes", "HfO2 with 4 Ti on cation sites, in a cell of 32 formula units, as a (001) film: the strain changes"], "method": "Plane-wave PAW DFT in our DFT code, with static nuclei, in a neutral periodic cell of 32 formula units, Hf28Ti4O64. Structures were searched with the learned potential PET-MAD, which also proposed the steps, and relaxed on r²SCAN+rVV10's forces at the k-point (¼, ¼, ¼). Values in r²SCAN, PBEsol and LDA are each relaxed again in that functional, on its own lattice, and HSE06's are single points on the r²SCAN+rVV10 structures. Energies, gaps and charges are taken on four k-points that include Γ, after a search for lower electronic states, which also tries spin in the main method, and in the others if the gap is narrow. A gap is between the last filled and the first empty level there, a defect's included. The smooth cutoff is centred at 570 eV, or 510 eV in HSE06. The film is a bulk cell with no surfaces, whose plane is held at this strain from the same composition's stress-free polar phase (positive is tensile). It can stretch and shear out of that plane. The polar phase's long axis is a, its polar and spacer layers alternate along b, and its polar axis is c. Space groups are those of the pure oxides. Each phase was tested for a plateau by relaxing its atoms further, towards 0.001 eV/Å, and then its cell if they moved, and any fall of over 0.5 meV per formula unit was kept. The cations are in one fixed quasi-random arrangement. Coordinations are Hoppe's effective ones, with their weighted bond lengths. The search for the tetragonal phase leans against forms in which Hf and Zr lose their eighth bond, and of two searches for a sevenfold phase, one that keeps it whole is preferred to one that half collapses. Each rival phase is clamped to the same plane, in the lowest of the orientations that fit it best. The polar phase has the film's named orientation, and is listed again in its own lowest one, which is the fair match for its rivals. Lattices are in the first one's axes. The orientations that are tried follow the pure phase's shape and symmetry, so with dopants or vacancies an untried one can lie lower. The other methods keep the main one's orientations, which needn't be their lowest, as the functionals differ in how far they favour a denser one. A phase that wasn't found may last in an orientation that fits less well. Two cells' levels are lined up by the mean electrostatic potential at their O atoms. There is no vibrational, surface or interface energy.", "known_errors": ["The checks against measurements give mean differences, for r²SCAN+rVV10 unless another method is named. Our marks were set beforehand. A value's is in brackets, and changes between compositions or stresses have to be within 50% of their size, with 80% going the right way.", "The polar phase's lattice constants, against measured ones of HfO2 with Ce, Y or Zr and of ZrO2: 0.6% off on 16 values (mark 1%). This met our marks.", "The HSE06 gap, against a film of Hf0.5Zr0.5O2: 6% too high on 1 value (mark 10%). This met our marks.", "The tetragonal phase's energy over the monoclinic's at 0 K, against the heats of that change in hot HfO2 and ZrO2: 28% too high on 2 values (mark 30%); the change is 98% off. This missed our marks.", "Whether the dopants with which one lab found a high remanent polarisation (Y, La, Sr, Ba, Nd, Sm and Er) favour polar over monoclinic HfO2, at 6.25%, more than those with a low one (Al, Ga, In, Mg, Co and Ni): 42 of 42 pairs go the right way. This met our marks. The order within either group wasn't tested.", "Which way HfO2's phases move with more Y, Sr, Ba, Mg or Ce, against experiment: 5 of 6 go the right way. This met our marks. The wrong one is Mg's.", "Other dopants weren't checked, nor the effects of vacancies or strain.", "VASP's r²SCAN+rVV10 differs by 6% on 23 energies (of 36 meV per formula unit on average).", "In undoped crystals, on 33 energies (of 47 meV per formula unit on average), the differences from the RPA are 6% for r²SCAN+rVV10, 33% for r²SCAN, 13% for PBEsol, 35% for LDA and 50% for HSE06.", "A doped cell's stress-free phases are searched twice, the second time harder. So a lower form may remain.", "Another quasi-random arrangement of the dopants changed 84 energies between phases by 24% on average, and 28 meV per formula unit at most."], "doubts": ["Some of these results are doubtful; see the notes after them."], "energy_over_the_polar_phase_meV_per_formula_unit": {"monoclinic (P2₁/c)": {"r²SCAN+rVV10": -45.0, "r²SCAN": -59.6, "PBEsol": -59.9, "LDA": -49.5, "HSE06": -65.7, "methods_agree_on_the_sign": "yes"}, "antipolar orthorhombic (Pbca)": {"r²SCAN+rVV10": -40.2, "r²SCAN": -28.7, "PBEsol": -36.9, "LDA": -43.4, "HSE06": -42.7, "methods_agree_on_the_sign": "yes"}, "tetragonal (P4₂/nmc)": {"r²SCAN+rVV10": 24.6, "PBEsol": 19.7, "LDA": 27.0, "HSE06": -2.7, "methods_agree_on_the_sign": "no among these, but there is no value in r²SCAN"}, "non-polar orthorhombic (Pbcn)": {"r²SCAN+rVV10": -12.5, "r²SCAN": -51.5, "PBEsol": -9.5, "LDA": 45.5, "HSE06": -90.4, "methods_agree_on_the_sign": "no"}, "best-oriented polar": {"r²SCAN+rVV10": -19.3, "r²SCAN": -14.3, "PBEsol": -18.8, "LDA": -21.8, "HSE06": -31.2, "methods_agree_on_the_sign": "yes"}}, "lowest_of_these": {"r²SCAN+rVV10": "monoclinic", "r²SCAN": "monoclinic", "PBEsol": "monoclinic", "LDA": "monoclinic", "HSE06": "Pbcn"}, "changes": {"from": "HfO2 with Ti on 12.5% of the cation sites, as a (001) film at 0% biaxial strain", "the monoclinic (P2₁/c) phase's energy over that of the polar phase in the film's named orientation, in meV per formula unit": {"r²SCAN+rVV10": -0.6, "r²SCAN": -4.0, "PBEsol": 0.6, "LDA": 2.6, "HSE06": -3.4, "methods_agree_on_the_sign": "no"}, "the antipolar orthorhombic (Pbca) phase's energy over that of the polar phase in the film's named orientation, in meV per formula unit": {"r²SCAN+rVV10": -27.7, "r²SCAN": -23.8, "PBEsol": -26.6, "LDA": -29.4, "HSE06": -37.2, "methods_agree_on_the_sign": "yes"}, "the tetragonal (P4₂/nmc) phase's energy over that of the polar phase in the film's named orientation, in meV per formula unit": {"r²SCAN+rVV10": -16.3, "PBEsol": -17.3, "LDA": -17.6, "HSE06": -28.7, "methods_agree_on_the_sign": "yes among these, but there is no value in r²SCAN", "note": "In the other case the tetragonal cell has lost many of its eighth bonds."}, "the non-polar orthorhombic (Pbcn) phase's energy over that of the polar phase in the film's named orientation, in meV per formula unit": {"r²SCAN+rVV10": -58.9, "r²SCAN": -61.6, "PBEsol": -55.1, "LDA": -53.6, "HSE06": -62.2, "methods_agree_on_the_sign": "yes"}, "the best-oriented polar phase's energy over that of the polar phase in the film's named orientation, in meV per formula unit": {"r²SCAN+rVV10": -19.3, "r²SCAN": -14.3, "PBEsol": -18.8, "LDA": -21.8, "HSE06": -31.2, "methods_agree_on_the_sign": "yes"}, "the polar phase's gap, in eV": {"r²SCAN+rVV10": 0.04, "r²SCAN": 0.03, "PBEsol": 0.03, "LDA": 0.0, "HSE06": 0.03, "methods_agree_on_the_sign": "too close to tell"}, "the polar phase's last filled and first empty levels, in eV": {"HSE06": [0.06, 0.1]}}, "phases": {"polar orthorhombic (Pca2₁)": {"search": "PET-MAD relaxed 17 starts, of which 17 kept this phase, and r²SCAN+rVV10 refined 1.", "r²SCAN+rVV10": {"a_b_c_A": [5.108, 4.878, 5.079], "angles_deg": [90.2, 89.9, 90.0], "volume_per_cation_site_A3": 31.64, "by_element": {"Ti": {"coordination": 6.4, "bond_A": 2.019, "bader_charge_e": 2.36}, "Hf": {"coordination": 6.8, "bond_A": 2.111, "bader_charge_e": 2.72}, "O": {"coordination": 3.4, "bond_A": 2.095, "bader_charge_e": -1.34}}, "mean_anion_shifts_from_fluorite_A": {"tetragonal_along_a": 0.343, "polar_along_c": 0.304, "antipolar_along_c": 0.306}, "mean_stress_in_the_plane_GPa": -10.1, "rms_shift_from_the_pure_phase_A": 0.07}, "r²SCAN": {"a_b_c_A": [5.134, 4.89, 5.09], "angles_deg": [90.2, 89.9, 90.0]}, "PBEsol": {"a_b_c_A": [5.104, 4.878, 5.079], "angles_deg": [90.2, 90.0, 90.0]}, "LDA": {"a_b_c_A": [5.053, 4.838, 5.037], "angles_deg": [90.2, 90.0, 90.0]}, "gap_eV": {"r²SCAN+rVV10": 3.34, "r²SCAN": 3.34, "PBEsol": 2.95, "LDA": 2.95, "HSE06": 4.62}}, "monoclinic (P2₁/c)": {"search": "PET-MAD relaxed 20 starts, of which 20 kept this phase, and r²SCAN+rVV10 refined 3.", "r²SCAN+rVV10": {"a_b_c_A": [5.108, 4.878, 5.296], "angles_deg": [98.0, 89.9, 90.0], "volume_per_cation_site_A3": 32.67, "by_element": {"Ti": {"coordination": 6.0, "bond_A": 2.003, "bader_charge_e": 2.35}, "Hf": {"coordination": 6.7, "bond_A": 2.104, "bader_charge_e": 2.71}, "O": {"coordination": 3.4, "bond_A": 2.09, "bader_charge_e": -1.33}}, "mean_stress_in_the_plane_GPa": -9.4}, "r²SCAN": {"a_b_c_A": [5.134, 4.89, 5.323], "angles_deg": [98.1, 89.9, 90.0]}, "PBEsol": {"a_b_c_A": [5.104, 4.878, 5.312], "angles_deg": [98.3, 89.9, 90.0]}, "LDA": {"a_b_c_A": [5.053, 4.838, 5.258], "angles_deg": [98.3, 89.9, 90.0]}, "gap_eV": {"r²SCAN+rVV10": 3.46, "r²SCAN": 3.43, "PBEsol": 3.03, "LDA": 3.03, "HSE06": 4.72}, "last_filled_and_first_empty_levels'_shifts_from_the_polar_phase_eV": {"HSE06": [-0.06, 0.04]}}, "antipolar orthorhombic (Pbca)": {"search": "PET-MAD relaxed 18 starts, of which 18 kept this phase, and r²SCAN+rVV10 refined 1.", "r²SCAN+rVV10": {"a_b_c_A": [5.108, 4.878, 5.19], "volume_per_cation_site_A3": 32.33, "by_element": {"Ti": {"coordination": 6.4, "bond_A": 2.041, "bader_charge_e": 2.36}, "Hf": {"coordination": 6.8, "bond_A": 2.13, "bader_charge_e": 2.73}, "O": {"coordination": 3.4, "bond_A": 2.114, "bader_charge_e": -1.34}}, "mean_stress_in_the_plane_GPa": 0.9}, "r²SCAN": {"a_b_c_A": [5.134, 4.89, 5.197]}, "PBEsol": {"a_b_c_A": [5.104, 4.878, 5.188]}, "LDA": {"a_b_c_A": [5.053, 4.838, 5.147]}, "gap_eV": {"r²SCAN+rVV10": 3.33, "r²SCAN": 3.31, "PBEsol": 2.94, "LDA": 2.95, "HSE06": 4.61}, "last_filled_and_first_empty_levels'_shifts_from_the_polar_phase_eV": {"HSE06": [-0.17, -0.18]}}, "tetragonal (P4₂/nmc)": {"search": "PET-MAD relaxed 17 starts, of which 17 kept this phase, and r²SCAN+rVV10 refined 4.", "r²SCAN+rVV10": {"a_b_c_A": [5.108, 4.878, 5.263], "angles_deg": [87.8, 90.0, 90.0], "volume_per_cation_site_A3": 32.76, "by_element": {"Ti": {"coordination": 4.8, "bond_A": 1.906, "bader_charge_e": 2.34}, "Hf": {"coordination": 6.4, "bond_A": 2.111, "bader_charge_e": 2.73}, "O": {"coordination": 3.1, "bond_A": 2.081, "bader_charge_e": -1.34}}, "mean_stress_in_the_plane_GPa": -4.8, "rms_shift_from_the_pure_phase_A": 0.3, "share_of_Hf_and_Zr_with_eight_bonds_of_those_that_vacancies_allow": 0.32}, "PBEsol": {"a_b_c_A": [5.104, 4.878, 5.245], "angles_deg": [86.6, 90.4, 90.0]}, "LDA": {"a_b_c_A": [5.053, 4.838, 5.181], "angles_deg": [86.8, 90.4, 90.0]}, "gap_eV": {"r²SCAN+rVV10": 3.7, "PBEsol": 3.25, "LDA": 3.22, "HSE06": 5.01}, "last_filled_and_first_empty_levels'_shifts_from_the_polar_phase_eV": {"HSE06": [-0.19, 0.19]}}, "non-polar orthorhombic (Pbcn)": {"search": "PET-MAD relaxed 17 starts, of which 17 kept this phase, and r²SCAN+rVV10 refined 1.", "r²SCAN+rVV10": {"a_b_c_A": [5.108, 4.878, 5.684], "volume_per_cation_site_A3": 35.4, "by_element": {"Ti": {"coordination": 5.6, "bond_A": 1.962, "bader_charge_e": 2.38}, "Hf": {"coordination": 5.8, "bond_A": 2.074, "bader_charge_e": 2.74}, "O": {"coordination": 2.9, "bond_A": 2.057, "bader_charge_e": -1.35}}, "mean_stress_in_the_plane_GPa": -1.6}, "r²SCAN": {"a_b_c_A": [5.134, 4.89, 5.703]}, "PBEsol": {"a_b_c_A": [5.104, 4.878, 5.689]}, "LDA": {"a_b_c_A": [5.053, 4.838, 5.624]}, "gap_eV": {"r²SCAN+rVV10": 3.8, "r²SCAN": 3.76, "PBEsol": 3.4, "LDA": 3.44, "HSE06": 5.08}, "last_filled_and_first_empty_levels'_shifts_from_the_polar_phase_eV": {"HSE06": [-0.44, 0.01]}}, "best-oriented polar": {"search": "PET-MAD relaxed 18 starts, of which 18 kept this phase, and r²SCAN+rVV10 refined 1.", "r²SCAN+rVV10": {"a_b_c_A": [5.108, 4.878, 5.23], "angles_deg": [90.1, 89.8, 90.0], "volume_per_cation_site_A3": 32.58, "by_element": {"Ti": {"coordination": 6.0, "bond_A": 2.014, "bader_charge_e": 2.36}, "Hf": {"coordination": 6.7, "bond_A": 2.125, "bader_charge_e": 2.73}, "O": {"coordination": 3.3, "bond_A": 2.107, "bader_charge_e": -1.34}}, "mean_stress_in_the_plane_GPa": -0.2}, "r²SCAN": {"a_b_c_A": [5.134, 4.89, 5.259], "angles_deg": [90.1, 89.7, 90.0]}, "PBEsol": {"a_b_c_A": [5.104, 4.878, 5.226], "angles_deg": [90.1, 89.8, 90.0]}, "LDA": {"a_b_c_A": [5.053, 4.838, 5.172]}, "gap_eV": {"r²SCAN+rVV10": 3.32, "r²SCAN": 3.32, "PBEsol": 2.94, "LDA": 2.96, "HSE06": 4.61}, "last_filled_and_first_empty_levels'_shifts_from_the_polar_phase_eV": {"HSE06": [-0.08, -0.09]}}}, "r²SCAN+rVV10_structure_of_the_polar_phase": {"cell_A": [[10.216, 0.0, 0.0], [0.0, 9.756, 0.0], [0.01, -0.041, 10.157]], "fractional_positions": {"Ti": "0.0187 0.0076 0.0004; 0.2316 0.5090 0.2492; 0.5192 0.5077 0.5006; 0.4824 0.7397 0.7450", "Hf": "0.0176 0.0092 0.5002; 0.9842 0.2393 0.2488; 0.9839 0.2395 0.7518; 0.0187 0.5117 0.0019; 0.0177 0.5094 0.4969; 0.9858 0.7410 0.2502; 0.9838 0.7395 0.7488; 0.2326 0.0110 0.2495; 0.2340 0.0060 0.7533; 0.2639 0.2417 0.0008; 0.2661 0.2440 0.5026; 0.2354 0.5119 0.7477; 0.2687 0.7406 0.9981; 0.2696 0.7346 0.4967; 0.5144 0.0090 0.0026; 0.5149 0.0084 0.5002; 0.4844 0.2458 0.2529; 0.4836 0.2412 0.7511; 0.5162 0.5137 0.9959; 0.4802 0.7359 0.2492; 0.7334 0.0099 0.2493; 0.7334 0.0078 0.7537; 0.7681 0.2394 0.9995; 0.7656 0.2408 0.5029; 0.7320 0.5103 0.2507; 0.7299 0.5130 0.7480; 0.7668 0.7431 0.0012; 0.7636 0.7381 0.5004", "O": "0.1296 0.1485 0.1250; 0.1195 0.1485 0.3764; 0.1321 0.1468 0.6273; 0.1161 0.1437 0.8793; 0.0682 0.4169 0.1885; 0.1876 0.4143 0.4288; 0.0649 0.4128 0.6810; 0.1864 0.4146 0.9307; 0.1350 0.6454 0.1275; 0.1220 0.6456 0.3721; 0.1307 0.6482 0.6235; 0.1201 0.6508 0.8753; 0.0626 0.9156 0.1791; 0.1865 0.9108 0.4315; 0.0660 0.9118 0.6835; 0.1819 0.9172 0.9408; 0.3803 0.1103 0.1282; 0.3695 0.1076 0.3778; 0.3807 0.0989 0.6281; 0.3676 0.1036 0.8779; 0.3105 0.3479 0.1923; 0.4404 0.3464 0.4434; 0.3130 0.3352 0.6872; 0.4353 0.3379 0.9355; 0.3768 0.6001 0.1225; 0.3665 0.5956 0.3690; 0.3876 0.5998 0.6189; 0.3728 0.6045 0.8687; 0.3159 0.8403 0.1791; 0.4342 0.8363 0.4304; 0.3179 0.8284 0.6890; 0.4361 0.8374 0.9273; 0.6309 0.1500 0.1271; 0.6184 0.1500 0.3773; 0.6296 0.1413 0.6276; 0.6185 0.1479 0.8767; 0.5639 0.4153 0.1816; 0.6826 0.4170 0.4389; 0.5633 0.4126 0.6768; 0.6857 0.4156 0.9316; 0.6299 0.6495 0.1235; 0.6140 0.6432 0.3775; 0.6247 0.6479 0.6236; 0.6164 0.6551 0.8692; 0.5621 0.9136 0.1858; 0.6854 0.9134 0.4358; 0.5607 0.9012 0.6890; 0.6873 0.9172 0.9396; 0.8844 0.0982 0.1203; 0.8696 0.1018 0.3744; 0.8802 0.1008 0.6257; 0.8716 0.1005 0.8759; 0.8147 0.3359 0.1851; 0.9341 0.3361 0.4346; 0.8125 0.3354 0.6875; 0.9368 0.3386 0.9358; 0.8808 0.6025 0.1254; 0.8689 0.6019 0.3745; 0.8794 0.6007 0.6242; 0.8700 0.6072 0.8757; 0.8123 0.8342 0.1883; 0.9365 0.8346 0.4362; 0.8131 0.8345 0.6868; 0.9396 0.8479 0.9396"}}, "notes_on_the_results": {"doubts": ["The cell that is listed as tetragonal is so only on average. It has distorted with the cell's own period, and only 32% of the Hf and Zr that could have eight bonds keep them. An undistorted tetragonal phase would lie higher.", "In r²SCAN, the tetragonal phase relaxed to a structure nearer to the Pbcn phase. It ended 0.07 Å rms from the pure Pbcn phase, with 0 atoms over 0.7 Å from its sites, and 0% of the way to the monoclinic phase."]}, "run_times": ["one phase's search with PET-MAD, and its r²SCAN+rVV10 relaxations in our DFT code, 10 runs (96 atoms): 187 to 1,332 s each on 4 vCPUs (AMD EPYC).", "tighter r²SCAN+rVV10 relaxations of the phases in our DFT code, 7 runs (96 atoms): 65 to 169 s each on 8 vCPUs (AMD EPYC 9755, Intel Xeon, Intel Xeon 6975P-C).", "one phase's r²SCAN+rVV10 relaxations in our DFT code as a clamped film, with starts and steps from PET-MAD, 6 runs (96 atoms): 153 to 391 s each on 8 vCPUs (AMD EPYC 9755, Intel Xeon).", "r²SCAN+rVV10 single points in our DFT code, with a search for lower electronic states and Bader charges (96 atoms): 2,374 s on 8 vCPUs (AMD EPYC 9755).", "the phases, bands and saddle relaxed again in r²SCAN, in our DFT code, with steps from PET-MAD (96 atoms): 2,624 s on 8 vCPUs (AMD EPYC 9755).", "tighter r²SCAN relaxations of the phases in our DFT code (96 atoms): 324 s on 8 vCPUs (AMD EPYC 9755).", "r²SCAN single points in our DFT code, with a search for lower electronic states (96 atoms): 906 s on 8 vCPUs (AMD EPYC 9755).", "the phases, bands and saddle relaxed again in PBEsol, in our DFT code, with steps from PET-MAD (96 atoms): 1,452 s on 8 vCPUs (AMD EPYC 9755).", "tighter PBEsol relaxations of the phases in our DFT code (96 atoms): 296 s on 8 vCPUs (AMD EPYC 9755).", "PBEsol single points in our DFT code, with a search for lower electronic states (96 atoms): 250 s on 8 vCPUs (AMD EPYC 9755).", "the phases, bands and saddle relaxed again in LDA, in our DFT code, with steps from PET-MAD (96 atoms): 2,223 s on 8 vCPUs (AMD EPYC 9755).", "tighter LDA relaxations of the phases in our DFT code (96 atoms): 282 s on 8 vCPUs (AMD EPYC 9755).", "LDA single points in our DFT code, with a search for lower electronic states (96 atoms): 241 s on 8 vCPUs (AMD EPYC 9755).", "HSE06 single points in our DFT code, with a search for lower electronic states (96 atoms): 86 s on one H100."]}